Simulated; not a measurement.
{"formula": "Zn3MnSe4", "space_group": "P-43m", "property": "orbital make-up of the electronic states", "method": {"name": "r²SCAN, with Löwdin's projections of the states", "program": "our DFT code", "known_error": "In our tests on 61 crystals, our DFT code and VASP agreed within 0.05 eV on a centre and 1 point on a share nine times in ten, but another choice of orbitals often changes a share by 10 to 60% of itself, and typically moves a centre by 0.1 eV, or by 0.3 for an early metal's d and 0.7 for a metal's p."}, "notes": ["Our DFT code projects the states on free atoms' orbitals, made orthogonal by Löwdin's method, and our own script averages over energy, so counts and shares are approximate.", "A shell's centre is the mean energy of the middle 80% of its filled states, over all its element's atoms, and its marks are the means around their 10% and 90% points. Its count includes its share of the bonds, so a formally empty shell has one too.", "In our tests against measurement (in arXiv:1505.05245 and arXiv:2007.11150), r²SCAN put the d states of Zn and Cd 1.6 to 3.2 eV too high.", "Energies are from the valence-band top, and states are counted down to −12 eV, or −17 for Zn 3d and Se 4p. A shell may have gaps between its marks, so its centre is a mean and needn't be a level. Weight in a distant band can pull a mark far out, and the centre too.", "The shares of the highest filled and the lowest empty state are means over any states that are degenerate with them. Those within 0.3 eV can differ, since a flatter band nearby can outweigh that state.", "These states are calculated without spin–orbit coupling, which would split Se 4p.", "The remaining notes are on the crystal's structure and ground state.", "r²SCAN can choose the wrong magnetic order, or give one to a crystal that really has none."], "caution": "Some of these results are doubtful; see the notes after them.", "values": {"filled_shells": {"Zn 3d": {"electrons_per_atom": 10.0, "centre_eV": -6.6, "lower_mark_eV": -6.8, "upper_mark_eV": -6.2}, "Mn 3d": {"electrons_per_atom": 5.3, "centre_eV": -2.63, "lower_mark_eV": -3.8, "upper_mark_eV": -0.8}, "Se 4p": {"electrons_per_atom": 5.2, "centre_eV": -2.65, "lower_mark_eV": -5.3, "upper_mark_eV": -0.9}}, "shares_within_0.3_eV_of_the_valence_band_top_percent": {"Se 4p": 74, "Mn 3d": 19, "Zn 3d": 3, "the rest": 4}, "shares_within_0.3_eV_of_the_conduction_band_bottom_percent": {"Se 4p": 7, "Mn 3d": 5, "the rest": 88}, "shares_of_the_highest_filled_state_percent": {"Se 4p": 77, "Mn 3d": 18, "Zn 3d": 3, "the rest": 2}, "shares_of_the_lowest_empty_state_percent": {"Se 4p": 2, "the rest": 97}}, "structure": {"cell": {"a": 5.719}, "sites": [["Zn", "3c", 0, 0.5, 0.5], ["Mn", "1a", 0, 0, 0], ["Se", "4e", 0.2545, 0.2545, 0.2545]], "relaxed_in": "r²SCAN", "starting_structure": "a calculated one, made by putting other elements into a structure from the Materials Project or the Crystallography Open Database and relaxing it with the learned potential PET-OMat"}, "ground_state": {"method": "r²SCAN", "program": "our DFT code", "energy_above_hull_meV_per_atom": 13, "magnetic_order": "antiferromagnetic"}, "notes_on_the_results": {"notes": ["The rest of the states lies in shells that aren't named, such as most elements' outer s, or in no orbital, as between the atoms. At the conduction-band bottom it is so large that the named shells are a poor description. Most metals' empty p shells aren't projected on, so their neighbours' counts and shares take in part of that weight.", "The remaining notes are on the crystal's structure and ground state.", "Without a U, the gap in r²SCAN of a compound with moments on an open d shell can be several times too narrow."]}, "run_times": {"this_property": ["Our DFT code, r²SCAN single point with density of states (16 atoms, 45 k-points, 490-point k-mesh for the density of states, spin-polarised): 50 s on 16 vCPUs (AMD EPYC)."]}}